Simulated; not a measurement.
{"formula": "Sr4Pd5P5", "space_group": "Cmcm", "property": "optical response and colour of a metal", "method": {"name": "r²SCAN", "program": "dft", "known_error": "In our tests on 21 metals, its reflectance near 633 nm missed the measured one by 4 percentage points in the median, but by 19 to 28 in copper, TiN and AuAl₂, and in an earlier test by 38 in VN."}, "notes": ["The spectrum is that of independent particles, without local fields or spin–orbit coupling. The free electrons' damping isn't calculated, but taken as 0.1 eV. The transitions between bands are smeared by 0.1 eV, and their lifetimes, which would smooth peaks and dips, are left out.", "A reflectance is a flat surface's at normal incidence, and the colour is that of its mirror reflection in daylight. They and ε are means over polarisations. The film is free-standing and has that mean ε, and the sunlight is AM1.5G. The sphere is far smaller than the wavelength, and a value for a range is a mean over photon energy.", "The lowest plasmon is taken as the first energy at which ε₁ rises through zero with an ε₂ under 2, or under 5 if that zero is sharp. The strongest peak of energy loss can lie far higher. Over 8 eV ε₁ often grazes zero, so the plasmon can be many eV wide, and another zero could have counted. Its energy hasn't been tested against measurement."], "structure": {"cell": {"a": 4.175, "b": 31.469, "c": 8.645}, "sites": [["Sr", "8f", 0, 0.1936, 0.0043], ["Sr", "8f", 0, 0.4208, -0.0006], ["Pd", "4a", 0, 0, 0], ["Pd", "4c", 0, 0.1183, 0.25], ["Pd", "4c", 0, 0.5, 0.25], ["Pd", "4c", 0, 0.7337, 0.25], ["Pd", "4c", 0, 0.8801, 0.25], ["P", "4c", 0, 0.0424, 0.25], ["P", "4c", 0, 0.2711, 0.25], ["P", "4c", 0, 0.3431, 0.25], ["P", "4c", 0, 0.6562, 0.25], ["P", "4c", 0, 0.9565, 0.25]], "relaxed_in": "r²SCAN", "starting_structure": "a measured one from the Crystallography Open Database"}, "values": {"unscreened_plasma_energy_of_free_electrons_eV": 3.17, "least_unscreened_plasma_energy_over_polarisations_eV": 2.24, "polarisation_of_plasmon_and_onset": "along a", "lowest_plasmon_eV": 14.28, "interband_onset_eV": null, "reflectance_percent": {"450 nm": 35, "550 nm": 37, "633 nm": 41, "650 nm": 41}, "permittivity_at_633_nm": {"ε1": 0.05, "ε2": 9.1}, "interband_ε2": {"0.5 eV": 40, "0.75 eV": 23, "1 eV": 15, "1.25 eV": 12, "1.5 eV": 10, "2 eV": 8.6, "3 eV": 6.7, "5 eV": 5.6}, "colour_CIELAB": {"L*": 67, "a*": 3, "b*": 4, "C*": 5}, "sunlight_absorbed_by_an_opaque_piece_percent": 55, "daylight_through_a_10_nm_film_percent": 49, "width_of_hyperbolic_range_eV": 0.0, "absorption_of_a_small_sphere_in_water_um2_per_um3": {"400 to 700 nm": 21, "700 to 1350 nm": 9.4}, "mean_interband_ε2_from_800_to_2500_nm": 18}, "ground_state": {"method": "r²SCAN", "program": "dft", "energy_above_hull_meV_per_atom": 0, "magnetic_order": "none"}, "notes_on_the_results": {"notes": ["The free electrons' plasma energy is 3.17 eV (4.3 along a, 2.6 along b and 2.2 along c). The plasmon is given for light polarised along a, where the crystal conducts best. That polarisation's ε₁ first rises through zero at 2.39 eV, but with an ε₂ of 7.3 that is too damped to count as a plasmon. The lowest zero that is sharp, or has little loss, is the plasmon at 14.28 eV.", "For light polarised along a, the ε₂ of the transitions between bands is already over 1 at 0.3 eV, the lowest energy that is looked at, so no onset is given. A clear window, in which it stays under 1 just above the plasmon, is looked for only where the plasmon lies under 5 eV.", "At 633 nm, by axis, ε is −1.4 + 9.6i along a, −3.8 + 13i along b and 5.4 + 4.6i along c. Depending on the polarisation, it reflects 45% along a, 54% along b and 24% along c, a contrast of 30 points.", "The absorption of a small sphere of it in water has no strong, clear peak between 0.5 and 5 eV, but rises to 50 μm² per μm³ by 5 eV. The sphere's plasmon needs ε₁ near −3.5 and a small ε₂.", "From 0.94 eV to 3.09 eV, ε₁ is negative for one polarisation and positive for another, and that is the widest of several such stretches. But to count as hyperbolic it has to be larger in size than ε₂ in both, and no such range is 0.05 eV wide. Within that stretch it comes nearest at 1.25 eV, where ε is −7.4 + 14i along a, −6.3 + 18i along b and 3.7 + 6.9i along c."]}, "run_times": {"this_property": ["r²SCAN single point with independent-particle optics (28 atoms, 144 k-points, 252 empty bands): 2.3 h on 16 vCPUs (AMD EPYC)."]}}